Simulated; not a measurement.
{"step": "Pt(CH3)2(CO)2* → Pt(CH2)(CH3)(CO)2* + H*", "covered_by": "I*, 9 in the cell, or 5.7 a nm²", "face": "PtSi(011)", "about": "Part of a network of reactions for the thermal atomic layer deposition of PtSi on itself. The slab was cut from the crystal at rev-vdW-DF2's lattice (a = 5.657, b = 3.626, c = 5.967 Å), and is 8.2 Å thick, with its lowest 50% of atoms held and Si outermost. In rev-vdW-DF2 it had the lowest surface energy of 37 endings of 9 low-index faces that aren't polar, each in its smallest cell, at chemical potentials midway between those of the film's equilibria with its two neighbouring solids. In rev-vdW-DF2's tests of this slab with Cl, CO and an adatom, a finer k-mesh than the energies' moved an energy of adsorption by up to 0.02 eV (1.4%), and more held layers by 0.11 eV (9.7%), where the percentages are of those energies' mean size.", "method": "Plane-wave PAW DFT in our DFT code. rev-vdW-DF2 made the structures and vibrations, from starts that learned potentials proposed, and r²SCAN+rVV10, optB88-vdW and RPBE are single points on those structures. optB88-vdW is close kin to rev-vdW-DF2, so their agreement shows little. RPBE has no dispersion, so it binds large fragments too weakly, to the slab and to each other. A star marks what is adsorbed. Energies are electronic, with no zero-point energy unless they say so. PET-MAD ran with D3 dispersion. The slab is Pt48Si48, with its lowest 48 atoms held, in a cell of 1.58 nm² by 27.5 Å, with a dipole correction. Its k-mesh is 2×2 shifted for structures and 2×2 shifted for energies, which are extrapolated from a Gaussian smearing of 0.2 eV. Each energy had a search for lower electronic states. rev-vdW-DF2's also tested for a magnet, and the other methods have spin only where it found one. In a bond or a structure the slab's atoms are marked (s) and the layer's (l), and z is from the slab's highest atom under the layer alone. Atoms count as bonded within 1.22 times the sum of their covalent radii plus 0.1 Å, and hollows of different stacking aren't told apart. Wavenumbers are with the slab held still, so by the reduced mass the stretch of a bond to one of its atoms is too low, by up to about half where that atom is much the lighter. The layer is held still too, so the stretch of a heavy atom's bond to one of its light atoms can be several times too low. The layer's copies are spectators, and whatever the equation names is added to them. Every structure has that same count, which stay whole on the slab but are arranged anew, and its energy is taken against the layer alone, as its own search arranged it, which needn't be the lowest way. What is added can squeeze the spectators into the rest of a small cell, which can cost more than on a wide face at this coverage. Only a metal atom that is added, bare or in a complex, may bond to spectators, and not if one of its ligands is their like. Any other bond to one counts as another species, and so as another step. Whether such a layer would form, or last at a process's temperature, isn't tested here. Each reactant and product is at its lowest found, in a cell of its own with the whole layer. But Pt(CH3)2(CO)2* was sought by landing the free molecule, so a lower form may lie behind a barrier. A path may pass through such a form, and the values still count from the given one.", "the_layer_alone_in_rev-vdW-DF2": {"copies_by_their_bonds": {"I to 1 Si": 8, "I to 2 Pt and 1 Si": 1}, "it_rebuilds_the_face": "It moves atoms of the slab by up to about 0.9 Å."}, "search": "The learned potential PET-MAD began 18 scans and 40 guesses with the bonds half made, tried tops in 112 further arrangements of the spectators, and refined the lowest. DFT tried 2 of its lowest paths, and a lower one may exist. Moves between sites, of the spectators too, are taken to be faster than the step.", "known_errors": ["Against 15 barriers of small molecules on Ru, Rh, Ir and NiAl, derived from measurements (three are those of functionals that match molecular beams, one of them RPBE), the mean absolute error was 0.41 eV (46% of the mean size) in rev-vdW-DF2, 0.50 (55%) in r²SCAN+rVV10, 0.35 (39%) in optB88-vdW and 0.16 (18%) in RPBE. On average rev-vdW-DF2 put the 7 from the gas 0.56 eV (77%) too low, the 5 splittings on the surface 0.29 eV (31%) too low and the 3 recombinations 0.28 eV (22%) too high. In rev-vdW-DF2, 29 differences between them of over 0.2 eV (0.87 on average) were 58% off, and 86% had the right sign. So rev-vdW-DF2 missed our pass mark (0.2 eV and 25%, with differences under 50% off and 85% right in sign). RPBE met it. Trends between faces are barely tested. No measured case had a halogen, a precursor or a large ligand, or was on Mo or a silicide.", "In all 26 whole reactions that were checked against tabulated enthalpies (of metal halides, carbonyls and RuO₄), all four methods put the way from the gaseous precursor to the film too far uphill, by a mean 1.6 to 1.9 eV a molecule (47% to 57% of the mean size). Their spread doesn't show this error, and how it's shared among the steps is unknown.", "That check is of clean faces. Among spectators only two values were checked, water's binding among O on Ru and CO's barrier to burning among O on Rh (with 0.44 of a layer, against the measured 0.5), and the mean absolute error was 0.18 eV (20% of the mean size) in rev-vdW-DF2, 0.33 (37%) in r²SCAN+rVV10, 0.18 (21%) in optB88-vdW and 0.27 (30%) in RPBE. These are too few for a pass.", "A lower arrangement may exist. A fragment that is no step's reactant has seldom had such a start.", "Of 161 random states and tops on covered faces, a search twice as long from another seed found one lower by over 0.1 eV for 29 (18%), by 1.12 eV at most, and only a higher one for 25. It found one for 1 of the 2 that had none.", "In 14 random cases with no spin in the narrower cells, VASP's r²SCAN+rVV10 gave the saddles' heights over their two ends within 0.008 eV of this program's on average (1.0% of their mean size), and 0.04 eV at worst."], "outcome": "The top is a saddle that was converged on DFT's forces, with a negative curvature along its mode. DFT relaxations from its two sides gave the structures before and after it. Those could stop at 0.05 eV/Å, so either may be a shelf and no true minimum.", "top_above_the_reactants_eV": {"covered": {"rev-vdW-DF2": 2.5, "r²SCAN+rVV10": 2.55, "optB88-vdW": 2.63, "RPBE": 3.66, "range": "1.16 eV, 41% of their mean size (0.13 eV without RPBE)"}, "clean": {"rev-vdW-DF2": 0.66, "r²SCAN+rVV10": 0.6, "optB88-vdW": 0.75, "RPBE": 0.82}}, "top_above_the_free_molecule_eV": {"covered": {"rev-vdW-DF2": 2.07, "r²SCAN+rVV10": 2.02, "optB88-vdW": 2.03, "RPBE": 3.94, "range": "1.92 eV, 76% of their mean size (0.05 eV without RPBE)", "signs": "agree"}, "clean": {"rev-vdW-DF2": -0.69, "r²SCAN+rVV10": -1.03, "optB88-vdW": -0.68, "RPBE": 0.62}}, "rise_of_the_top_from_the_clean_face_eV": {"rev-vdW-DF2": 2.76, "r²SCAN+rVV10": 3.06, "optB88-vdW": 2.72, "RPBE": 3.32, "range": "0.60 eV, 20% of their mean size (0.34 eV without RPBE)", "signs": "agree"}, "rates": {"about": "By transition-state theory, at kT/h over the highest in free energy of the top and the two sides, with no tunnelling, diffusion or count of equivalent paths. Where two fragments meet, a constant is per site, and is to be multiplied by both coverages. The adsorbate's atoms vibrate harmonically on a rigid slab, with imaginary modes and those under 50 cm⁻¹ raised to that, which understates the entropy of what is loosely bound. They leave out the layer's own vibrations and the entropy of its arrangements. The products apart have no energy here, so no rise to them is counted.", "°C": [200, 300, 400], "forward": {"rev-vdW-DF2_zero_point_change_to_the_top_eV": -0.18, "rev-vdW-DF2_prefactor_over_the_top_at_300_°C_per_s": "7.2e+11", "log10_rate_constant_per_s": {"rev-vdW-DF2": [-12.9, -8.5, -5.5], "r²SCAN+rVV10": [-13.4, -9.0, -5.9], "optB88-vdW": [-14.2, -9.7, -6.4], "RPBE": [-25.2, -18.7, -14.1], "range": [12.3, 10.2, 8.6], "range_without_RPBE": [1.3, 1.2, 0.9]}}, "from_the_gas": {"about": "Of an ideal gas that is trapped at every collision, and then either leaves or takes this step, on 15 sites a nm². It assumes a free way to where the path begins, which may be a ready hole in the layer, so the real chance may be orders of magnitude lower.", "collisions_per_site_and_s_at_10_Pa": [4800.0, 4400.0, 4000.0], "log10_chance_per_collision_if_the_way_in_is_free": {"rev-vdW-DF2": [-26.1, -22.4, -19.7], "r²SCAN+rVV10": [-25.6, -21.9, -19.3], "optB88-vdW": [-25.7, -22.0, -19.4], "RPBE": [-46.0, -38.8, -33.7], "range": [20.4, 16.9, 14.4], "range_without_RPBE": [0.5, 0.5, 0.4]}}}, "in_rev-vdW-DF2": {"apart": {"Pt(CH3)2(CO)2*": "it lies clear of the slab"}, "along_the_path": {"before": {"eV_against_the_top_on_the_structures_mesh": -1.18, "parting_C6–H7_Å": 1.11, "bonded": "no bond to the slab"}, "top": {"eV_against_the_top_on_the_structures_mesh": 0.0, "parting_C6–H7_Å": 1.28, "bonded": "C to 1 Si"}, "after": {"eV_against_the_top_on_the_structures_mesh": -1.24, "parting_C6–H7_Å": 2.76, "bonded": "C to 1 Si; H to 1 Pt"}}, "at_the_top": {"bonds_to_the_slab_Å": {"C6–Si(s)": [1.93]}, "own_bonds_Å": {"Pt1–C2": 2.11, "Pt1–C6": 2.26, "C6–H7": 1.28, "Pt1–C10": 1.96, "C10–O11": 1.14, "Pt1–C12": 1.88, "C12–O13": 1.15}, "bader_charge_e": -0.29, "bader_charges_e": {"Pt1": 0.51, "C2": -0.18, "C6": -0.95, "C10": 1.04, "O11": -1.11, "C12": 1.08, "O13": -1.08}, "work_function_eV": {"the_layer_alone": 4.97, "with_it": 4.54}, "wavenumbers_cm-1": "678i 16 29 46 62 63 70 88 100 128 180 221 338 367 392 413 431 449 468 477 484 525 626 771 844 1083 1171 1181 1209 1298 1405 1422 2047 2087 2858 2946 2966 3029 3051", "to_the_nearest_spectators_Å": ["H9–I(l) 2.83", "H8–I(l) 2.89", "H7–I(l) 3.39"], "structure_Å": "Pt1 0.00 0.00 3.16; C2 1.62 -0.71 4.30; H3 2.47 -0.03 4.10; H4 1.88 -1.72 3.97; H5 1.43 -0.73 5.38; C6 1.46 0.22 1.45; H7 2.51 0.29 0.72; H8 1.89 -0.74 1.80; H9 1.80 1.13 1.98; C10 -1.22 1.13 2.14; O11 -1.73 2.06 1.71; C12 -1.10 -0.33 4.65; O13 -1.76 -0.55 5.55; Si(s) 0.93 0.27 -0.40; I(l) 1.90 3.80 1.06; I(l) 4.45 -2.09 1.86; I(l) 5.11 1.91 2.18"}}, "notes": ["Pt(CH3)2(CO)2* is bound differently on the clean face (Pt to 1 Si; C to 1 Si), so the two faces' values are of unlike states.", "In RPBE the reactant lies above the free molecule at this structure, so barriers and rates from that state mean little there."], "doubts": ["Some of these results are doubtful; see the notes after them."], "notes_on_the_results": {"doubts": ["Pt(CH3)2(CO)2*, with the layer, moves an atom of the slab by about 0.85 Å, so it doesn't simply lie on the face as that was cut.", "On PET-MAD 23 of 112 starts of Pt(CH3)2(CO)2* on the clean face broke up, so it may split as it lands. Its state is only the lowest that stayed whole.", "The top, with the layer, moves an atom of the slab by about 0.87 Å, so it doesn't simply lie on the face as that was cut."]}, "run_times": ["a search for a fragment's layers with the learned potential PET-MAD (116 atoms): 3,617 s on 16 vCPUs (AMD EPYC).", "anneals by molecular dynamics, and relaxations with a learned potential, and not DFT (105 atoms): 71 s on one shared H100.", "relaxations with a learned potential, and not DFT (105 atoms): 2 s on one shared H100.", "rev-vdW-DF2 relaxation of a slab in our DFT code, 4 runs (105 atoms): 130 to 270 s each on 16 vCPUs (AMD EPYC).", "rev-vdW-DF2 single point on a slab in our DFT code, with a search for lower electronic states, 4 runs (105 to 118 atoms): 48 to 447 s each on 16 vCPUs (AMD EPYC, Intel Xeon).", "a search for a fragment's poses with the learned potential PET-MAD (109 atoms): 2,418 s on 16 vCPUs (Intel Xeon).", "a search for a step's saddles with the learned potential PET-MAD, 2 runs (109 to 118 atoms): 921 to 3,881 s each on 16 vCPUs (AMD EPYC, Intel Xeon).", "a search for a fragment's poses among spectators with the learned potential PET-MAD (118 atoms): 1,915 s on 16 vCPUs (AMD EPYC).", "rev-vdW-DF2 search for a saddle and its ends in our DFT code, with the learned potential PET-MAD choosing the steps (118 atoms): 1,533 s on 16 vCPUs (AMD EPYC).", "r²SCAN+rVV10 single point on a slab in our DFT code, with a search for lower electronic states, 2 runs (105 to 118 atoms): 158 to 394 s each on 16 vCPUs (AMD EPYC, Intel Xeon).", "optB88-vdW single point on a slab in our DFT code, with a search for lower electronic states, 2 runs (105 to 118 atoms): 52 to 92 s each on 16 vCPUs (AMD EPYC, Intel Xeon).", "RPBE single point on a slab in our DFT code, with a search for lower electronic states, 2 runs (105 to 118 atoms): 36 to 64 s each on 16 vCPUs (AMD EPYC, Intel Xeon).", "rev-vdW-DF2 force constants of an adsorbate by finite differences in our DFT code, 3 runs (118 atoms): 604 to 1,753 s each on 16 vCPUs (AMD EPYC, Intel Xeon)."]}